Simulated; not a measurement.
{"formula": "Y2TiRh4As3", "space_group": "P-4m2", "property": "Bader charges", "method": {"name": "r²SCAN, with Bader's analysis of the density", "program": "our DFT code", "known_error": "In our tests on over 100 crystals, our DFT code's and VASP's mean charges of an element differed by 0.01 e in the median, and by about 0.3 e at most, in perchlorates, where our DFT code's match a calculation with all the electrons."}, "notes": ["Sites are numbered by element in the order of the structure's list, and are given only where an element's atoms differ by 0.05 e or more.", "A Bader charge is not an oxidation state: in a salt it's usually smaller, and in an alloy it also counts how the atoms share the space.", "Our own script averages the atoms' charges, and gives any maximum of the density on a bond between two like atoms of a non-metal or metalloid to those atoms.", "Electrons between the atoms, as in an electride, count as an atom's unless the density has a maximum there."], "values": {"mean_charges_e": {"Y": 1.76, "Ti": 1.37, "Rh": -0.81, "As": -0.55}, "charges_of_unlike_sites_e": {"Rh1": -0.44, "Rh2": -0.42, "Rh3": -1.18, "As1": -0.59, "As2": -0.53}, "mean_basin_volumes_Å3": {"Y": 15.1, "Ti": 10.8, "Rh": 19.6, "As": 18.5}}, "structure": {"cell": {"a": 4.025, "c": 10.818}, "sites": [["Y", "2g", 0, 0.5, 0.2692], ["Ti", "1a", 0, 0, 0], ["Rh", "1c", 0.5, 0.5, 0.5], ["Rh", "1d", 0, 0, 0.5], ["Rh", "2g", 0, 0.5, 0.861], ["As", "1b", 0.5, 0.5, 0], ["As", "2g", 0, 0.5, 0.6385]], "relaxed_in": "r²SCAN", "starting_structure": "a calculated one from the Alexandria database"}, "ground_state": {"method": "r²SCAN", "program": "our DFT code", "energy_above_hull_meV_per_atom": 103, "magnetic_order": "none"}, "run_times": {"this_property": ["Our DFT code, r²SCAN single point with Bader charges (10 atoms, 486 k-points): 53 s on 4 vCPUs (Intel Xeon)."]}}